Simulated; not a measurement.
{"formula": "LiBaPd2Ge2", "space_group": "P-3m1", "property": "optical response and colour of a metal", "method": {"name": "r²SCAN", "program": "dft", "known_error": "In our tests on 21 metals, its reflectance near 633 nm missed the measured one by 4 percentage points in the median, but by 19 to 28 in copper, TiN and AuAl₂, and in an earlier test by 38 in VN."}, "notes": ["The spectrum is that of independent particles, without local fields or spin–orbit coupling. The free electrons' damping isn't calculated, but taken as 0.1 eV. The transitions between bands are smeared by 0.1 eV, and their lifetimes, which would smooth peaks and dips, are left out.", "A reflectance is a flat surface's at normal incidence, and the colour is that of its mirror reflection in daylight. They and ε are means over polarisations. The film is free-standing and has that mean ε, and the sunlight is AM1.5G. The sphere is far smaller than the wavelength, and a value for a range is a mean over photon energy.", "The lowest plasmon is taken as the first energy at which ε₁ rises through zero with an ε₂ under 2, or under 5 if that zero is sharp. The strongest peak of energy loss can lie far higher. Over 8 eV ε₁ often grazes zero, so the plasmon can be many eV wide, and another zero could have counted. Its energy hasn't been tested against measurement."], "structure": {"cell": {"a": 4.333, "c": 7.644}, "sites": [["Li", "1a", 0, 0, 0], ["Ba", "1b", 0, 0, 0.5], ["Pd", "2d", "1/3", "2/3", 0.1256], ["Ge", "2d", "1/3", "2/3", 0.8027]], "relaxed_in": "r²SCAN", "starting_structure": "a guess, made by putting other elements into another crystal's structure, and relaxing or resizing it with learned potentials"}, "values": {"unscreened_plasma_energy_of_free_electrons_eV": 4.54, "least_unscreened_plasma_energy_over_polarisations_eV": 2.72, "polarisation_of_plasmon_and_onset": "across c", "lowest_plasmon_eV": 11.25, "interband_onset_eV": null, "reflectance_percent": {"450 nm": 44, "550 nm": 62, "633 nm": 53, "650 nm": 53}, "permittivity_at_633_nm": {"ε1": -0.36, "ε2": 16}, "interband_ε2": {"0.5 eV": 13, "0.75 eV": 30, "1 eV": 29, "1.25 eV": 10, "1.5 eV": 8.9, "2 eV": 16, "3 eV": 4.6, "5 eV": 6.6}, "plasmonic_quality_−ε1/ε2_at_633_nm": 0.02, "colour_CIELAB": {"L*": 81, "a*": -10, "b*": 14, "C*": 17}, "sunlight_absorbed_by_an_opaque_piece_percent": 43, "daylight_through_a_10_nm_film_percent": 35, "width_of_hyperbolic_range_eV": 0.07, "absorption_of_a_small_sphere_in_water_um2_per_um3": {"400 to 700 nm": 32, "700 to 1350 nm": 7.5}, "mean_interband_ε2_from_800_to_2500_nm": 19}, "ground_state": {"method": "r²SCAN", "program": "dft", "energy_above_hull_meV_per_atom": 0, "magnetic_order": "none"}, "notes_on_the_results": {"notes": ["The free electrons' plasma energy is 4.54 eV (5.2 across c and 2.7 along c). The plasmon is given for light polarised across c, where the crystal conducts best. That polarisation's ε₁ first rises through zero at 3.01 eV, but with an ε₂ of 4.4 that is too damped to count as a plasmon. With such a loss a zero counts only if its width is under a fifth of its energy, and this one's width is 1.85 eV. The lowest zero that is sharp, or has little loss, is the plasmon at 11.25 eV.", "Up to 8 eV, the mean ε₂ of the transitions between bands has local peaks of 39 at 0.9 eV, 16 at 2.0 eV and 7.3 at 5.5 eV. For light polarised across c, the ε₂ of the transitions between bands is already over 1 at 0.3 eV, the lowest energy that is looked at, so no onset is given. A clear window, in which it stays under 1 just above the plasmon, is looked for only where the plasmon lies under 5 eV.", "At 633 nm, by axis, ε is −4.4 + 15i across c and 7.8 + 18i along c. Depending on the polarisation, it reflects 56% across c and 47% along c, a contrast of 9 points.", "Between 0.5 and 5 eV, a small sphere of it in water absorbs with its most prominent peak at 2.64 eV, where its cross-section for each volume is 58 μm² per μm³ and ε is −3.2 + 3.6i for the polarisation that absorbs most. The sphere's plasmon needs ε₁ near −3.5 and a small ε₂.", "From 0.59 eV to 0.66 eV the crystal is hyperbolic: ε₁ is negative for one polarisation and positive for another, and in both larger in size than ε₂. The loss matters least at 0.64 eV, where ε is −35 + 29i across c and 17 + 14i along c. Its lower end is set by the positive ε₁, and just beyond it ε is 10 + 11i along c. Its upper end is set by the negative ε₁, and just beyond it ε is −28 + 30i across c."]}, "run_times": {"this_property": ["r²SCAN single point with independent-particle optics (6 atoms, 576 k-points, 91 bands, k·p interpolation between the k-points): 59 s on 4 vCPUs (Intel Xeon)."]}}